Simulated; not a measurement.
{"formula": "MnAuZn6", "space_group": "P4/mmm", "property": "relaxed structure and formation energy", "method": {"name": "r²SCAN", "program": "dft", "known_error": "On magnetic metals in our tests, it missed measured formation enthalpies by 0.08 eV per atom and volumes by 2% on average. Its competing phases and elements may have used any of our builds. Put on one zero, their energies agreed within 0.13 meV per atom in nine of ten, but about one magnetic run in fifty ended in another state."}, "notes": ["A learned potential took the relaxation's first steps, and DFT finished it. No distortion of lower symmetry was looked for, except any that an order of spins or orbitals brings, so the crystal may be unstable against one.", "The values with spin–orbit coupling rest on a further run, with no atom moved and the spins started along c. All the others leave it out.", "The hull is built from a list of measured and predicted phases of these elements, in the same method. Most of those were relaxed by a learned potential and then loosely by DFT, which in a few left the potential's cell as it was.", "In our tests the cohesive energies of 22 transition metals missed by 0.4 eV per atom on average, and a compound carries its elements' errors in proportion.", "The states at the Fermi level are averaged over about 0.1 eV.", "A label such as Zn1 counts that element's sites, in the structure's order.", "The formation energy is relative to antiferromagnetic δ-Mn (lower in r²SCAN than its usual form), fcc Au and hcp Zn.", "Our list of phases has no other structure of this formula, so none was compared.", "r²SCAN can give a metal moments that are too large, or that the real one lacks, and can choose the wrong order."], "values": {"formation_energy_eV_per_atom": -0.108, "energy_above_hull_meV_per_atom": 33, "cohesive_energy_eV_per_atom": 2.04, "band_gap_eV": 0.0, "states_at_fermi_level_per_eV_per_atom": 0.25, "unenhanced_sommerfeld_coefficient_mJ_per_K2_per_mol_of_atoms": 0.59, "density_g_per_cm3": 9.32, "volume_Å3_per_atom": 14.35, "magnetic_order": "ferromagnetic", "kind_of_order_is_decided_in_this_method": true, "net_moment_μB_per_formula_unit": 3.53, "formation_energy_with_spin_orbit_eV_per_atom": -0.113, "band_gap_with_spin_orbit_eV": 0.0, "states_at_fermi_level_with_spin_orbit_per_eV_per_atom": 0.26, "dimensions_of_bonding": 3, "is_polar": false, "nearest_neighbours_Å": {"Mn–Zn": 2.67, "Zn–Zn": 2.67, "Au–Zn": 2.73}, "neighbours": {"Mn": "12 Zn (8 at 2.67 and 4 at 2.80 Å) [cuboctahedron]", "Au": "12 Zn (8 at 2.73 and 4 at 2.80 Å) [cuboctahedron]", "Zn1": "8 Zn at 2.67 Å and 4 Mn at 2.80 Å [cuboctahedron]", "Zn2": "8 Zn at 2.73 Å and 4 Au at 2.80 Å [cuboctahedron]", "Zn3": "2 Mn at 2.67 Å, 8 Zn (2 at 2.67, 2 at 2.73 and 4 at 2.80 Å) and 2 Au at 2.73 Å [cuboctahedron]"}, "shortest_distances_of_other_pairs_Å": {"Mn–Au": 3.67, "Mn–Mn": 3.95, "Au–Au": 3.95}, "lowest_mixture_of_other_formulas": [{"formula": "AuZn3", "space_group": "Pm-3n", "share_of_atoms": 0.5, "formation_energy_eV_per_atom": -0.18, "structure_is_from": "the Materials Project"}, {"formula": "MnZn3", "space_group": "Pm-3m", "share_of_atoms": 0.5, "formation_energy_eV_per_atom": -0.101, "structure_is_from": "the Materials Project"}], "energy_above_that_mixture_meV_per_atom": 33}, "structure": {"cell": {"a": 3.954, "c": 7.344}, "sites": [["Mn", "1a", 0, 0, 0], ["Au", "1b", 0, 0, 0.5], ["Zn", "1c", 0.5, 0.5, 0], ["Zn", "1d", 0.5, 0.5, 0.5], ["Zn", "4i", 0, 0.5, 0.2437]], "relaxed_in": "r²SCAN", "before_relaxation": {"source": "a calculated one from the Alexandria database", "space_group": "P4/mmm", "cell": {"a": 3.977, "c": 7.472}, "sites": [["Mn", "1a", 0, 0, 0], ["Au", "1b", 0, 0, 0.5], ["Zn", "1c", 0.5, 0.5, 0], ["Zn", "1d", 0.5, 0.5, 0.5], ["Zn", "4i", 0, 0.5, 0.239]]}}, "run_times": {"relaxation_and_ground_state": ["The learned potential PET-OMat, first guess at the structure, which DFT may not use (8 atoms): 10 s on 4 vCPUs (AMD EPYC).", "r²SCAN single point, 10 runs (spin-polarised): from 7 s (8 atoms, 72 k-points) to 24 s (8 atoms, 810 k-points) on 4 vCPUs (AMD EPYC), summing to 2.6 min.", "r²SCAN single point, 4 runs (spin-polarised): from 9 s (16 atoms, 192 k-points, light settings) to 24 s (32 atoms, 98 k-points, light settings) on 16 vCPUs (AMD EPYC), summing to 52 s.", "r²SCAN relaxation, 4 runs (spin-polarised): from 11 s (8 atoms, 384 k-points, 6 steps) to 31 s (8 atoms, 810 k-points, 9 steps) on 16 vCPUs (AMD EPYC), summing to 73 s.", "r²SCAN relaxation (16 atoms, 245 k-points, spin-polarised, 6 steps): 8.5 min on 16 vCPUs (AMD EPYC).", "r²SCAN single point, 2 runs (16 atoms, 392 k-points, spin-polarised): 2.3 to 2.7 min each on 16 vCPUs (AMD EPYC).", "r²SCAN single point with band energies (8 atoms, 784 k-points, bands at 175 k-points, spin-polarised): 15 s on 16 vCPUs (AMD EPYC).", "r²SCAN single point with density of states (8 atoms, 216 k-points, 1,728-point k-mesh for the density of states, spin-polarised): 11 s on 16 vCPUs (AMD EPYC).", "r²SCAN+SOC single point with density of states (8 atoms, 216 k-points, 1,728-point k-mesh for the density of states): 24 s on 16 vCPUs (AMD EPYC).", "Together these used 4.6 vCPU-hours."]}}